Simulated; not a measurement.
{"formula": "Sr2CaMg9", "space_group": "R-3m", "property": "electric field gradients and quadrupole couplings", "method": {"name": "r²SCAN", "program": "dft", "known_error": "In our tests on 74 crystals, 83 quadrupole couplings of various elements lay typically 10% from the measured ones, and within 25% four times in five, though small ones can be far off."}, "caution": "Some of these results are doubtful; see the notes after them.", "structure": {"cell": {"a": 6.296, "c": 30.374}, "sites": [["Sr", "6c", 0, 0, 0.1422], ["Ca", "3a", 0, 0, 0], ["Mg", "3b", 0, 0, 0.5], ["Mg", "6c", 0, 0, 0.3336], ["Mg", "18h", 0.166, 0.834, 0.2518]], "relaxed_in": "r²SCAN", "starting_structure": "a calculated one from the Alexandria database"}, "values": {"sites": null}, "ground_state": {"method": "r²SCAN", "program": "dft", "energy_above_hull_meV_per_atom": 35, "magnetic_order": "none"}, "notes_on_the_results": {"notes": ["The gradients are for atoms at rest. Vzz is the tensor's principal value of largest size, in 10²¹ V/m², and η its asymmetry. C_Q is the size of eQVzz/h, for ²⁵Mg, which has spin 5/2 and Q = +199 mb (Stone, IAEA, INDC(NDS)-0833, 2021). A site's number counts its element's sites in the structure's order. None is given as a value, since a gradient at Mg didn't settle.", "The gradient at Mg1 didn't settle, since its Vzz of about +0.09 changes by 0.04 on a coarser mesh of k-points.", "At Mg2, Vzz = −0.66 along c and η = 0, so ²⁵Mg has C_Q = 3.19 MHz and its highest NQR line at 0.958 MHz. A coarser mesh of k-points changes it by 9%.", "At Mg3, Vzz = +0.36 at right angles to c and η = 0.32, so ²⁵Mg has C_Q = 1.72 MHz and its highest NQR line at 0.505 MHz. A coarser mesh of k-points changes it by 6%.", "Vzz at other sites: Sr −0.20, Ca +0.58. Vzz at Sr is unsure, since it changes much with the k-points.", "At another element's site that isn't called unsure, a coarser mesh of k-points may change the gradient by up to a quarter, or by 0.04 × 10²¹ V/m² where it is small."]}, "run_times": {"this_property": ["r²SCAN single point with electric field gradients (12 atoms, 500 k-points): 9 s on 16 vCPUs (AMD EPYC).", "r²SCAN single point with electric field gradients (12 atoms, 256 k-points): 13 s on 4 vCPUs (AMD EPYC).", "Together these used 3.3 vCPU-minutes."]}}